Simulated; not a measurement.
{"fragment": "Ti(C6H6)", "formula": "TiC6H6", "abbreviations": {"C6H6": "benzene, C6H6"}, "face": "γ-TiAl(110)", "about": "Part of a network of reactions for the thermal atomic layer deposition of TiAl on itself. The slab was cut from the crystal at rev-vdW-DF2's lattice (a = 2.808, c = 4.064 Å), and is 8.4 Å thick, with its lowest 57% of atoms held and Al outermost. Its indices are those of the usual four-atom cell, whose a is √2 times that one. In rev-vdW-DF2 it had the lowest surface energy, by only 1 to 3%, of 8 endings of 5 low-index faces that aren't polar, each in its smallest cell, at chemical potentials midway between those of the film's equilibria with its two neighbouring solids. In rev-vdW-DF2's tests of this slab with Cl, CO and an adatom, a finer k-mesh than the energies' moved an energy of adsorption by up to 0.02 eV (1.3%), a wider cell (where the site was the same) by 0.02 eV (1.4%), and more held layers by 0.09 eV (6.0%), where the percentages are of those energies' mean size. The film is taken to be this form of the crystal, though it may grow in another, or be amorphous. The clean slab has no moment in rev-vdW-DF2, but r²SCAN+rVV10 has a magnetic state that is 5 meV an atom lower, which isn't used.", "method": "Plane-wave PAW DFT. rev-vdW-DF2 made the structures and vibrations, from starts that learned potentials proposed, and r²SCAN+rVV10, optB88-vdW and RPBE are single points on those structures. optB88-vdW is close kin to rev-vdW-DF2, so their agreement shows little, and RPBE has no dispersion, so it binds large fragments too weakly. A star marks what is adsorbed. Each fragment is alone in its cell on a clean face, where a film that grows is crowded and rough. Energies are electronic, with no zero-point energy unless they say so. The slab is Al48Ti36, with its lowest 48 atoms held, in a cell of 1.37 nm² by 25 Å, with a dipole correction. Its k-mesh is 2×2 shifted for structures and 3×3 for energies, which are extrapolated from a Gaussian smearing of 0.2 eV. Each energy had a search for lower electronic states. rev-vdW-DF2's also tested for a magnet, and the other methods have spin only where it found one. Free molecules and solids were relaxed in rev-vdW-DF2 too, in cells and meshes of their own, and each method has one cutoff for them and the slab. Atoms count as bonded within 1.22 times the sum of their covalent radii plus 0.1 Å, and hollows of different stacking aren't told apart. Wavenumbers are with the slab held still, so by the reduced mass the stretch of a bond to one of its atoms is too low, by up to about half where that atom is much the lighter.", "search": "The learned potential PET-MAD relaxed 112 starts, which were made by docking it at random sites. It then tried 96 changes to the lowest. Another learned potential relaxed 144 more starts. DFT relaxed 2 of the proposed structures.", "known_errors": ["Against 9 binding energies of H, O and small molecules on Ru, Rh and Ir, derived from measurements, the mean absolute error was 0.33 eV (29% of the mean size) in rev-vdW-DF2, 0.49 (43%) in r²SCAN+rVV10, 0.33 (29%) in optB88-vdW and 0.29 (25%) in RPBE. In rev-vdW-DF2, all of them were too strong. RPBE's error is mostly that of NH₃ and two alkanes, which it binds too weakly or not at all. In rev-vdW-DF2, 7 differences between them of over 0.2 eV (0.61 on average) were 25% off, and 100% had the right sign. So rev-vdW-DF2 missed our pass mark (0.2 eV and 25%, with differences under 50% off and 85% right in sign). Trends between faces are barely tested. No measured case had a halogen, a precursor or a large ligand, or was on Mo or a compound.", "In all 26 whole reactions that were checked against tabulated enthalpies (of metal halides, carbonyls and RuO₄), all four methods put the way from the gaseous precursor to the film too far uphill, by a mean 1.6 to 1.9 eV a molecule (47% to 57% of the mean size). Their spread doesn't show this error, and how it's shared among the steps is unknown.", "A random 75 early fragments were searched again, about three times as hard and from another seed. In rev-vdW-DF2 that found a state over 0.1 eV lower (3% of a mean formation energy) in 6 of them, by at most 0.8 eV. The larger ones among them had had about 50 to 65 starts on PET-MAD, where later ones have 112."], "first_starts_that_became_something_else_on_PET-MAD": {"Ti(cyclo[CCHCHCHCHCH])* + H*": 4, "TiH(cyclo[CCHCHCHCHCH])*": 3}, "formation_energy_eV": {"reaction": "Ti(solid) + 6 CH4(g) → Ti(C6H6)* + 9 H2(g)", "rev-vdW-DF2": 4.5, "r²SCAN+rVV10": 5.24, "optB88-vdW": 4.45, "RPBE": 6.0, "range": "1.55 eV, 31% of their mean size (0.79 eV without RPBE)", "signs": "agree"}, "in_rev-vdW-DF2": {"bonded": "Ti to 4 Al and 1 Ti", "bonds_to_the_slab_Å": {"Ti1–Ti(s)": [2.62], "Ti1–Al(s)": [2.75, 2.75, 2.75, 2.75]}, "own_bonds_Å": {"Ti1–C2": 2.31, "Ti1–C4": 2.31, "C2–C4": 1.44, "Ti1–C6": 2.37, "C4–C6": 1.41, "Ti1–C8": 2.31, "C6–C8": 1.41, "Ti1–C10": 2.31, "C8–C10": 1.44, "Ti1–C12": 2.37, "C2–C12": 1.41, "C10–C12": 1.41}, "bader_charge_e": 0.37, "bader_charges_e": {"Ti1": 0.94, "C2": -0.16, "C4": -0.16, "C6": -0.1, "C8": -0.16, "C10": -0.16, "C12": -0.1}, "work_function_eV": {"clean": 4.29, "with_it": 3.85}, "d_band_centre_of_the_bonded_atoms_when_clean_eV": 1.13, "moment_of_the_cell_μB": 0.33, "largest_move_of_a_slab_atom_Å": 0.13, "wavenumbers_cm-1": "51 55 64 119 130 168 343 345 347 374 400 586 587 614 737 788 799 814 886 910 942 967 996 1005 1105 1126 1129 1308 1346 1414 1423 1434 1470 3086 3088 3097 3102 3106 3110", "structure_Å": "Ti1 0.00 0.00 1.17; C2 -1.23 0.71 3.00; H3 -2.18 1.26 3.06; C4 -1.23 -0.73 3.00; H5 -2.17 -1.27 3.06; C6 0.00 -1.41 3.08; H7 0.01 -2.51 3.07; C8 1.23 -0.72 3.00; H9 2.17 -1.26 3.06; C10 1.23 0.72 3.00; H11 2.17 1.27 3.06; C12 0.00 1.41 3.08; H13 -0.01 2.50 3.08; Ti(s) 0.00 0.00 -1.45; Al(s) 2.08 -1.40 0.03; Al(s) -2.08 -1.40 0.03; Al(s) 2.08 1.40 0.03; Al(s) -2.08 1.40 0.03"}, "doubts": ["Some of these results are doubtful; see the notes after them."], "notes_on_the_results": {"doubts": ["It has a moment, but r²SCAN+rVV10 would make the whole slab a magnet. So that method ran without spin, and its energy includes rev-vdW-DF2's change with spin, of -0.01 eV.", "It has a moment in RPBE that differs from rev-vdW-DF2's by over 2 μB, so that energy may include the slab's own magnetism."]}, "run_times": ["a search for a fragment's poses with the learned potential PET-MAD (97 atoms): 936 s on 16 vCPUs (Intel Xeon).", "relaxations with a learned potential, and not DFT (97 atoms): 23 s on one shared H100.", "rev-vdW-DF2 relaxation of a slab, 3 runs (84 to 97 atoms): 24 to 357 s each on 16 vCPUs (AMD EPYC).", "rev-vdW-DF2 single point on a slab, with a search for lower electronic states, 4 runs (84 to 97 atoms): 22 to 411 s each on 16 vCPUs (AMD EPYC).", "r²SCAN+rVV10 single point on a slab, with a search for lower electronic states, 2 runs (84 to 97 atoms): 85 to 128 s each on 16 vCPUs (AMD EPYC).", "optB88-vdW single point on a slab, with a search for lower electronic states, 2 runs (84 to 97 atoms): 35 to 849 s each on 16 vCPUs (AMD EPYC, Intel Xeon).", "RPBE single point on a slab, with a search for lower electronic states, 2 runs (84 to 97 atoms): 26 to 481 s each on 16 vCPUs (AMD EPYC).", "rev-vdW-DF2 force constants of an adsorbate by finite differences in the DFT code, 3 runs (97 atoms): 635 to 743 s each on 16 vCPUs (AMD EPYC)."]}